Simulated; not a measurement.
{"property": "core-level binding energies and their shifts (XPS)", "surface": "α-cristobalite SiO₂(101) with 4.9 single silanols per nm²", "species": "Hf(NEt2)4 (tetrakis(diethylamido)hafnium), adsorbed whole. No atom of it is within bonding distance of the surface. It accepts 3 hydrogen bonds.", "structure_from": "r²SCAN+rVV10 in our DFT code relaxed it, after a search with a learned potential. It's the lowest structure found in which the adsorbate stays whole, but the search also met a lower product of a reaction. In that functional it lies at -1.19 eV from the clean slab and the free adsorbate.", "series": ["Core levels after adsorption of compounds of Hf on α-cristobalite SiO₂(101) with 4.9 single silanols per nm², changing the ligands", "Core levels after adsorption of Hf(NEt2)4 on hydroxylated crystalline oxides, changing the oxide", "Core levels after adsorption of Hf(NEt2)4 on the metals, nitrides and oxides that meet in selective deposition, changing the surface"], "slab": "The slab was cut from the bulk crystal, with two sheets of tetrahedra. Its lowest layers are held at the bulk's places, and their cut bonds are capped with H. Its top was annealed with the learned potential PET-MAD-S 1.6, and r²SCAN+rVV10 then chose among several forms. Here its cell has 64 O, 32 Si, 56 H, Hf, 16 C and 4 N in all, on 1.63 nm², which makes 0.61 of the added species per nm².", "definition": "A binding energy is the energy that takes one electron out of that atom's core shell, with the other electrons relaxed and the nuclei held, as in the main line of an X-ray photoelectron spectrum (XPS). It counts from the clean face's vacuum level, with the substrate's own lines held where they are on the clean face, as spectra are aligned in practice. A measured spectrum counts from the sample's Fermi level, and so lies several eV lower, so it's the distances between the lines here, the substrate's included, that compare with one. A shift is this line less the other, so that a positive one is a higher binding energy. Its initial-state part is the change in the depth of the shell's Kohn–Sham level without a hole, and its final-state part is the rest, which is negative where the hole is better screened. Satellites, multiplets and vibrations are left out.", "method": "Plane-wave PAW DFT in VASP 6.6.1, in r²SCAN, HSE06 and PBEsol, all on that one structure, with a cutoff of 450 eV, real-space projectors, Gaussian smearing of 0.05 eV, the Γ point, and the Coulomb kernel cut off across the vacuum. The PAW files are O, Si_GW, H, Hf_sv_GW, C and N_GW. Each energy is the difference of two self-consistent total energies, with and without the hole (ΔSCF). The hole is spherical and has no spin, and the rest of the core is frozen. The runs have no spin. The electron leaves the slab. Our own classical correction turns the thin slab, with a hole in every cell, into a thick solid with one hole. It treats the hole as a charge in a layered dielectric (after Komsa and Pasquarello, Phys. Rev. Lett. 110, 095505, 2013), whose permittivity is the slab's own answer to a field in r²SCAN. With a hole the bands' fillings are held, with few or no empty bands, so VASP's warnings of too few bands and of their order are expected. The energy is minimised until a step gains under 3 meV, or for at most 16 steps (twice, if those still gain over 30), in PBEsol from the ground state's orbitals, and then in each other functional from the last one's. That aims at the state which grows out of the ground state, though where the hole pulls an empty level down, electrons can drift into it. Charges are Bader's, from critic2, and count the hole's own. They're only a rough guide to a shift, since a hole makes its atom's basin swell, and the border between two atoms of one element moves easily. So a species' gain of Bader electrons overstates what the hole draws from the slab, most of all where its atom is bonded to the surface. A bond here is a distance within about 0.4 Å of the sum of two covalent radii.", "scale": "The calculation gives only differences, so each functional is made to match one measured line of each element, which no shift depends on: Hf 4f7/2 at 14.2 eV from the Fermi level in hafnium (as given by the X-Ray Data Booklet), with HSE06 made to match r²SCAN on HfCl4 gas instead; N 1s at 405.52 eV in NH3 gas (as given by Jana and Herbert, 2023); C 1s at 290.84 eV in CH4 gas (as given by Wang and Chong, 2025); O 1s at 539.9 eV in H2O gas (as given by Ozaki et al., 2016); Si 2p3/2 at 107.1 eV in SiH4 gas (our estimate from the 107.3 eV that Ozaki et al., 2016 give for Si 2p, which we take for the doublet's centre). ", "known_errors": "Our lab check was on OH, water and small molecules on oxides, half of them on TiO₂. r²SCAN missed 14 measured shifts between two lines of one element in one sample by 0.30 eV on average, or 11% of their mean size (HSE06 by 0.31 eV and PBEsol by 0.29 eV), and by 1.1 at most, and had the right sign in 14 of the 14 of 0.2 eV or more. It missed 4 distances between lines of unlike elements by 0.34 eV on average, or 0.16% (HSE06 by 0.26 eV and PBEsol by 0.53 eV), and by 0.5 at most. That met our own marks. It had no case like this one, with such a species on this sort of substrate, so these values' errors may be larger. A transition metal's own line in a compound is less sure: r²SCAN missed 6 measured shifts of Ti, Cr, Fe and Co between gases by 0.45 eV on average, or 18% (HSE06 by 0.30 eV). The scale of Hf is set in a metallic crystal, and carries over to other materials less well. On such scales r²SCAN's binding energies of gases were off from measurements by -0.1 to +0.1 eV for Sn, -1.2 to -0.3 eV for Ti, -1.1 to -0.3 eV for Cr, +0.3 to +0.4 eV for Fe and +0.2 to +0.9 eV for Co (at most 0.3%), and no other element was tested. A distance between such a line and another element's has that error too, and shifts between like compounds should be surer. On the molecules by which we chose the PAW files, r²SCAN's shifts differed on average from those of all-electron PySCF, whose whole core relaxes, by 0.04 eV for Hf (2%; 3 molecules; 0.25 eV in the final-state part alone), 0.04 eV for N (1%; 8 molecules; 0.02 eV in the final-state part alone), 0.05 eV for C (1%; 10 molecules; 0.03 eV in the final-state part alone), 0.03 eV for O (2%; 8 molecules; 0.05 eV in the final-state part alone) and 0.18 eV for Si (7%; 6 molecules; 0.11 eV in the final-state part alone). In tests on a few insulators and semiconductors, a line moved by 0.03 eV on average and 0.16 at most with the holes twice as far apart, at the same coverage (21 holes, in PBEsol); by 0.03 eV on average and 0.10 at most with a thicker slab (9 holes, in PBEsol); by 0.01 eV on average and 0.08 at most with a finer k-mesh (15 holes, in PBEsol); by 0.03 eV on average and 0.13 at most with a cutoff of 600 eV and exact projectors (9 holes, in r²SCAN). Between our thin slabs of one compound, the distance of the substrate's own lines from each other varies by up to about 0.4 eV (0.7 in SrTiO₃). No shift of a surface species from a free molecule was checked against measurements, and such a one also has the error of the face's vacuum level. The lines are for this coverage, and include the field of the species in the other cells. In three PBEsol tests outside metals, a quarter of the coverage moved a line by 0.14 to 0.37 eV, or 14 to 27% of the species' change to the vacuum level. A line also depends on its structure: bonds 0.02 Å shorter moved one molecule's Hf 4f by 0.22 eV.", "substrate": {"about": "Its own lines are of a hole on one atom near the clean slab's middle, which is only 4 Å under its outermost atoms, moved by their initial-state shifts to the mean of that element's atoms there.", "binding_energy_eV": {"Si 2p3/2": {"r²SCAN": 108.64, "HSE06": 108.69, "PBEsol": 108.4}, "O 1s": {"r²SCAN": 537.97, "HSE06": 537.95, "PBEsol": 537.94}}, "electronic_permittivity_in_the_slab's_middle_in_r²SCAN": 2.2, "change_of_the_vacuum_level_from_the_clean_face's_in_r²SCAN_eV": -0.72}, "lines": [{"line": "Hf 4f7/2", "atom": "Hf1", "which_is": "Hf in Hf(NEt2)4 (which has no bond to the surface), bonded to 4 N", "atoms_like_it_with_itself": 1, "bond_lengths_ang": {"N": [2.05, 2.05, 2.05, 2.07]}, "height_over_the_clean_face's_outermost_heavy_atom_ang": 3.1, "binding_energy_eV": {"r²SCAN": 20.65, "HSE06": 20.66, "PBEsol": 20.35}, "shifts": [{"from": "free Hf(NEt2)4's Hf bonded to 4 N", "eV": {"r²SCAN": 0.6, "HSE06": 0.61, "PBEsol": 0.57}, "initial-state_part_in_r²SCAN_eV": 1.13, "final-state_part_in_r²SCAN_eV": -0.53}], "in_r²SCAN": {"bader_charge_without_and_with_the_hole_e": [2.32, 2.3], "species'_gain_of_bader_electrons_with_the_hole": 0.08, "correction_for_the_hole's_images_already_included_eV": 2.38}}, {"line": "N 1s", "atom": "N2", "which_is": "N in Hf(NEt2)4 (which has no bond to the surface), bonded to 2 C and Hf", "atoms_like_it_with_itself": 4, "bond_lengths_ang": {"C": [1.46, 1.47], "Hf": [2.05]}, "hydrogen_bonds": ["accepted from O, 2.39 Å from the H"], "height_over_the_clean_face's_outermost_heavy_atom_ang": 2.7, "binding_energy_eV": {"r²SCAN": 402.83, "HSE06": 402.88, "PBEsol": 402.99}, "shifts": [{"from": "free Hf(NEt2)4's N bonded to 2 C and Hf", "eV": {"r²SCAN": 0.29, "HSE06": 0.26, "PBEsol": 0.25}, "initial-state_part_in_r²SCAN_eV": 0.88, "final-state_part_in_r²SCAN_eV": -0.59}], "in_r²SCAN": {"bader_charge_without_and_with_the_hole_e": [-1.32, -1.2], "species'_gain_of_bader_electrons_with_the_hole": 0.06, "range_of_the_like_atoms'_initial-state_shifts_from_this_one_eV": [-0.13, 0.35], "correction_for_the_hole's_images_already_included_eV": 2.36}}, {"line": "C 1s", "atom": "C3", "which_is": "C in Hf(NEt2)4 (which has no bond to the surface), bonded to 2 H, N and C", "atoms_like_it_with_itself": 8, "bond_lengths_ang": {"H": [1.09, 1.1], "N": [1.46], "C": [1.53]}, "height_over_the_clean_face's_outermost_heavy_atom_ang": 6.2, "binding_energy_eV": {"r²SCAN": 291.0, "HSE06": 291.05, "PBEsol": 290.99}, "shifts": [{"from": "free Hf(NEt2)4's C bonded to 2 H, N and C (the mean of 8 such atoms, at 290.67 eV in r²SCAN, which lie from 290.57 to 290.90)", "eV": {"r²SCAN": 0.33, "HSE06": 0.34, "PBEsol": 0.31}, "initial-state_part_in_r²SCAN_eV": 0.76, "final-state_part_in_r²SCAN_eV": -0.43}], "in_r²SCAN": {"bader_charge_without_and_with_the_hole_e": [0.44, -0.71], "species'_gain_of_bader_electrons_with_the_hole": 0.06, "range_of_the_like_atoms'_initial-state_shifts_from_this_one_eV": [-0.36, 0.39], "correction_for_the_hole's_images_already_included_eV": 2.55}}, {"line": "C 1s", "atom": "C4", "which_is": "C in Hf(NEt2)4 (which has no bond to the surface), bonded to 3 H and C", "atoms_like_it_with_itself": 8, "bond_lengths_ang": {"H": [1.09, 1.09, 1.09], "C": [1.53]}, "height_over_the_clean_face's_outermost_heavy_atom_ang": 6.2, "binding_energy_eV": {"r²SCAN": 290.22, "HSE06": 290.25, "PBEsol": 290.21}, "shifts": [{"from": "free Hf(NEt2)4's C bonded to 3 H and C", "eV": {"r²SCAN": 0.24, "HSE06": 0.24, "PBEsol": 0.23}, "initial-state_part_in_r²SCAN_eV": 0.67, "final-state_part_in_r²SCAN_eV": -0.43}], "in_r²SCAN": {"bader_charge_without_and_with_the_hole_e": [-0.02, -1.09], "species'_gain_of_bader_electrons_with_the_hole": 0.06, "range_of_the_like_atoms'_initial-state_shifts_from_this_one_eV": [-0.16, 0.23], "correction_for_the_hole's_images_already_included_eV": 2.56}}], "agreement_of_the_functionals": {"shifts_whose_sign_they_agree_on": 4, "shifts_whose_sign_they_disagree_on": 0, "their_mean_span": "0.03 eV, or 8% of the shifts' mean size"}, "structure": {"about": "In Å, with z along the outward normal. The atoms with lines are numbered, and the rest of the species and the slab's nearest atoms follow.", "cell_ang": [[12.857, 0.0, 0.0], [-2.052, 12.692, 0.0], [0.0, 0.0, 26.0]], "atoms": ["Hf1 0.00 0.00 0.00", "N2 1.64 -1.13 -0.48", "C3 -0.15 0.74 3.02", "C4 0.68 -2.29 3.11", "C -1.45 1.23 3.65", "N -0.34 -0.29 2.00", "C -0.58 -1.61 2.56", "H -2.12 1.63 2.89", "H -1.97 0.41 4.16", "H -1.25 2.00 4.39", "H 0.38 1.59 2.56", "H 0.52 0.37 3.81", "H -1.33 -1.56 3.36", "H -1.01 -2.26 1.79", "H 1.41 -2.43 2.31", "H 1.15 -1.71 3.90", "H 0.44 -3.28 3.52", "C -2.29 -3.06 -1.95", "C -1.90 -2.20 -0.75", "N -1.59 -0.80 -1.07", "C -2.72 -0.04 -1.60", "C -3.95 0.01 -0.70", "H -2.47 -4.09 -1.63", "H -1.49 -3.09 -2.69", "H -3.20 -2.69 -2.43", "H -2.70 -2.25 0.01", "H -1.02 -2.65 -0.28", "H -3.03 -0.44 -2.58", "H -2.37 0.97 -1.80", "H -3.68 0.33 0.31", "H -4.44 -0.96 -0.62", "H -4.67 0.71 -1.11", "C -1.02 3.69 1.13", "C -1.13 2.60 0.07", "N 0.15 2.01 -0.39", "C 1.16 3.02 -0.69", "C 2.24 2.50 -1.62", "H -0.45 3.37 2.00", "H -0.54 4.58 0.72", "H -2.02 3.98 1.46", "H -1.68 3.01 -0.79", "H -1.76 1.79 0.46", "H 1.62 3.40 0.23", "H 0.68 3.88 -1.17", "H 1.83 2.19 -2.58", "H 2.98 3.29 -1.83", "H 2.78 1.65 -1.20", "C 2.96 0.13 1.21", "C 2.94 -0.97 0.16", "C 1.58 -2.35 -1.29", "C 1.59 -3.66 -0.50", "H 2.59 1.08 0.82", "H 3.98 0.31 1.55", "H 2.36 -0.14 2.08", "H 3.70 -0.76 -0.61", "H 3.25 -1.90 0.65", "H 2.41 -2.37 -2.00", "H 0.67 -2.32 -1.90", "H 1.47 -4.50 -1.20", "H 0.78 -3.70 0.23", "H 2.53 -3.81 0.03", "H -0.74 -0.75 -2.63", "H 2.41 -0.32 -2.59", "H -0.32 2.29 -2.59", "H -2.94 2.64 -3.22", "O 3.49 -3.92 -3.39", "O -0.85 2.92 -3.11", "O 2.04 1.24 -4.89", "O 3.26 -0.26 -3.04", "O -4.51 -1.79 -4.45", "O -0.28 -0.50 -3.49", "H 4.39 -3.68 -3.12", "O -3.33 0.53 -5.06", "O -0.80 -5.02 -4.46", "O -3.87 2.62 -3.48", "O 0.34 -2.65 -4.95", "Si -3.47 -1.03 -5.43", "O -2.01 -1.68 -5.23", "Si -0.48 -1.26 -4.89", "Si 3.39 0.42 -4.50", "O -2.42 -6.75 -3.14", "O -6.07 -3.53 -3.12", "O 0.90 4.52 -4.45", "H -5.80 -4.45 -3.03", "Si -0.40 3.55 -4.54"]}, "run_times": ["the ground state of a slab in VASP, in PBEsol and then r²SCAN and then HSE06, with its answer to a field (173 atoms): 1,980 s on 16 vCPUs (AMD EPYC).", "a core hole of a slab in VASP, in PBEsol and then r²SCAN and then HSE06, 4 runs (173 atoms): 1,304 to 1,835 s each on 16 vCPUs (AMD EPYC, Intel Xeon)."]}